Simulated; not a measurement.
{"fragment": "SiI3N(CH3)2", "formula": "SiC2H6NI3", "face": "C54-TiSi₂(131)", "about": "Part of a network of reactions for the thermal atomic layer deposition of TiSi2 on itself. The slab was cut from the crystal at rev-vdW-DF2's lattice (a = 4.805, b = 8.267, c = 8.541 Å), and is 7.5 Å thick, with its lowest 50% of atoms held and Si and Ti outermost. In rev-vdW-DF2 its surface energy is 10% above that of the lowest face that was tried, (111), at chemical potentials midway between those of the film's equilibria with its two neighbouring solids. In rev-vdW-DF2's tests of this slab with Cl, CO and an adatom, a finer k-mesh than the energies' moved an energy of adsorption by up to 0.01 eV (0.8%), a wider cell (where the site was the same) by 0.008 eV (0.5%), and more held layers by 0.01 eV (0.7%), where the percentages are of those energies' mean size. By rev-vdW-DF2's static energies this ending would take up more Si even at the film's Si-poor limit, so a lone fragment here binds to a face that would probably be partly covered. The film is taken to be this form of the crystal, though it may grow in another, or be amorphous.", "method": "Plane-wave PAW DFT. rev-vdW-DF2 made the structures and vibrations, from starts that learned potentials proposed, and r²SCAN+rVV10, optB88-vdW and RPBE are single points on those structures. optB88-vdW is close kin to rev-vdW-DF2, so their agreement shows little, and RPBE has no dispersion, so it binds large fragments too weakly. A star marks what is adsorbed. Each fragment is alone in its cell on a clean face, where a film that grows is crowded and rough. Energies are electronic, with no zero-point energy unless they say so. The slab is Ti24Si48, with its lowest 36 atoms held, in a cell of 1.11 nm² by 27.5 Å, with a dipole correction. Its k-mesh is 2×2 shifted for structures and 3×3 shifted for energies, which are extrapolated from a Gaussian smearing of 0.2 eV. Each energy had a search for lower electronic states. rev-vdW-DF2's also tested for a magnet, and the other methods have spin only where it found one. Free molecules and solids were relaxed in rev-vdW-DF2 too, in cells and meshes of their own, and each method has one cutoff for them and the slab. Atoms count as bonded within 1.22 times the sum of their covalent radii plus 0.1 Å, and hollows of different stacking aren't told apart. Wavenumbers are with the slab held still, so by the reduced mass the stretch of a bond to one of its atoms is too low, by up to about half where that atom is much the lighter.", "search": "The learned potential PET-MAD relaxed 112 starts, which were made by bringing the free molecule down onto the face, and as that could put its centre on the slab, 72 more that were docked. It then tried 96 changes to the lowest. Another learned potential relaxed 144 more starts. DFT relaxed 3 of the proposed structures.", "known_errors": ["Against 9 binding energies of H, O and small molecules on Ru, Rh and Ir, derived from measurements, the mean absolute error was 0.33 eV (29% of the mean size) in rev-vdW-DF2, 0.49 (43%) in r²SCAN+rVV10, 0.33 (29%) in optB88-vdW and 0.29 (25%) in RPBE. In rev-vdW-DF2, all of them were too strong. RPBE's error is mostly that of NH₃ and two alkanes, which it binds too weakly or not at all. In rev-vdW-DF2, 7 differences between them of over 0.2 eV (0.61 on average) were 25% off, and 100% had the right sign. So rev-vdW-DF2 missed our pass mark (0.2 eV and 25%, with differences under 50% off and 85% right in sign). Trends between faces are barely tested. No measured case had a halogen, a precursor or a large ligand, or was on Mo or a compound.", "A random 75 early fragments were searched again, about three times as hard and from another seed. In rev-vdW-DF2 that found a state over 0.1 eV lower (3% of a mean formation energy) in 6 of them, by at most 0.8 eV. The larger ones among them had had about 50 to 65 starts on PET-MAD, where later ones have 112."], "first_starts_that_became_something_else_on_PET-MAD": {"SiI2N(CH3)2* + I*": 14, "SiN(CH3)2* + 3 I*": 12, "SiIN(CH3)2* + 2 I*": 4}, "adsorption_energy_eV": {"reaction": "SiI3N(CH3)2(g) → SiI3N(CH3)2*", "rev-vdW-DF2": -1.82, "r²SCAN+rVV10": -1.77, "optB88-vdW": -1.96, "RPBE": -0.38, "range": "1.58 eV, 107% of their mean size (0.19 eV without RPBE)", "signs": "agree"}, "formation_energy_eV": {"reaction": "2 CH4(g) + NH3(g) + SiH4(g) + 3 HI(g) → SiI3N(CH3)2* + 6 H2(g)", "rev-vdW-DF2": -2.48, "r²SCAN+rVV10": -2.3, "optB88-vdW": -2.72, "RPBE": -0.16, "range": "2.56 eV, 134% of their mean size (0.42 eV without RPBE)", "signs": "agree"}, "desorption": {"about": "Whole, by detailed balance with an ideal gas, assuming that every collision sticks with no barrier, on 15 sites a nm². It may react sooner. The adsorbate's atoms vibrate harmonically on a rigid slab, with imaginary modes and those under 50 cm⁻¹ raised to that, which understates the entropy of what is loosely bound.", "°C": [200, 300, 400], "rev-vdW-DF2_zero_point_change_on_adsorbing_eV": -0.0, "free_energy_of_adsorption_at_10_Pa_eV": {"rev-vdW-DF2": [-0.39, -0.11, 0.17], "r²SCAN+rVV10": [-0.35, -0.07, 0.21], "optB88-vdW": [-0.54, -0.25, 0.03]}, "log10_rate_constant_per_s": {"rev-vdW-DF2": [-0.6, 2.6, 4.8], "r²SCAN+rVV10": [-0.2, 2.9, 5.1], "optB88-vdW": [-2.2, 1.3, 3.7], "range": [2.0, 1.6, 1.4]}, "unbound_at_this_structure_or_too_weakly_bound_for_a_rate_in": ["RPBE"]}, "in_rev-vdW-DF2": {"bonded": "I to 1 Ti (×2)", "bonds_to_the_slab_Å": {"I12–Ti(s)": [2.82], "I13–Ti(s)": [2.81]}, "own_bonds_Å": {"C1–N5": 1.46, "N5–C6": 1.47, "N5–Si10": 1.71, "Si10–I11": 2.51, "Si10–I12": 2.62, "Si10–I13": 2.62}, "bader_charge_e": -0.28, "bader_charges_e": {"C1": 0.32, "N5": -1.47, "C6": 0.32, "Si10": 1.64, "I11": -0.41, "I12": -0.38, "I13": -0.39}, "work_function_eV": {"clean": 4.38, "with_it": 4.24}, "d_band_centre_of_the_bonded_atoms_when_clean_eV": 0.95, "largest_move_of_a_slab_atom_Å": 0.07, "wavenumbers_cm-1": "16 21 31 35 39 53 58 87 89 92 105 115 137 200 211 217 279 359 370 381 668 953 1045 1073 1117 1123 1251 1391 1415 1417 1428 1437 1456 2886 2890 2942 2947 3016 3024", "structure_Å": "C1 0.00 0.00 3.41; H2 0.32 1.01 3.14; H3 0.47 -0.70 2.70; H4 0.37 -0.22 4.43; N5 -1.46 -0.14 3.33; C6 -1.89 -1.51 3.60; H7 -1.40 -2.19 2.89; H8 -2.98 -1.61 3.48; H9 -1.62 -1.82 4.63; Si10 -2.51 1.16 3.68; I11 -2.84 1.52 6.15; I12 -4.89 0.69 2.72; I13 -1.49 3.39 2.78; Ti(s) -4.89 -0.02 -0.01; Ti(s) -1.26 3.21 -0.02"}, "doubts": ["Some of these results are doubtful; see the notes after them."], "notes_on_the_results": {"doubts": ["In DFT 2 of its 3 starts didn't stay whole, and the lowest of those became SiIN(CH3)2* + 2 I*, so this minimum may be a high and short-lived one, whose energy is no guide to how strongly the face binds it."]}, "run_times": ["a search for a fragment's poses with the learned potential PET-MAD (85 atoms): 2,529 s on 16 vCPUs (Intel Xeon).", "relaxations with a learned potential, and not DFT (85 atoms): 43 s on one shared H100.", "rev-vdW-DF2 relaxation of a slab, 5 runs (72 to 85 atoms): 27 to 579 s each on 16 vCPUs (AMD EPYC, Intel Xeon).", "rev-vdW-DF2 single point on a slab, with a search for lower electronic states, 3 runs (72 to 85 atoms): 82 to 1,055 s each on 16 vCPUs (Intel Xeon).", "r²SCAN+rVV10 single point on a slab, with a search for lower electronic states, 2 runs (72 to 85 atoms): 194 to 293 s each on 16 vCPUs (AMD EPYC, Intel Xeon).", "optB88-vdW single point on a slab, with a search for lower electronic states, 2 runs (72 to 85 atoms): 39 to 93 s each on 16 vCPUs (AMD EPYC, Intel Xeon).", "RPBE single point on a slab, with a search for lower electronic states, 2 runs (72 to 85 atoms): 40 to 62 s each on 16 vCPUs (AMD EPYC, Intel Xeon).", "rev-vdW-DF2 force constants of an adsorbate by finite differences in the DFT code, 3 runs (85 atoms): 280 to 779 s each on 16 vCPUs (AMD EPYC, Intel Xeon)."]}